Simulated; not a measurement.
{"film": "amorphous In–Ga–Zn oxide (In:Ga:Zn = 3:1:2)", "defect": "none", "method": "Plane-wave PAW DFT in VASP 6.6.1, with the potentials In_d, Ga_d_GW, Zn, O and H, at 450 eV, in a periodic amorphous cell of about 72 metal atoms, made self-consistent at the one k-point (¼, ¼, ¼). Each run begins with a rough one in PBEsol, which in a charged cell gives a BRMIX warning, as it starts from neutral atoms. Every run is a single point at a structure that r²SCAN relaxed in our DFT code, in a cell that a learned potential had quenched. The O K edge is the absorption of X-rays by one O's 1s electron, in the dipole approximation, as the mean of three polarisations. The cell is made self-consistent, without spin, with a whole 1s electron or half of one taken from that O and from the cell, in the meta-GGA r²SCAN or LAK. With that density held, the empty levels are found at four special k-points. A line's energy is its level, plus the cost in total energy of the whole hole in the same functional, plus one constant for each method, which puts crystalline ZnO's highest peak at 537.6 eV, the median of seven published spectra, which span 1.1 eV. Lines are Gaussians, 1 eV wide at half height, and there are no vibrations or excitations of a second electron. Everything is for 528 to 548 eV. The edge is where the cross-section first reaches 0.25 Mb, the mean energy is weighted by it, and a peak is a maximum that stands out by 3% of the highest. An initial-state shift is the depth of r²SCAN's 1s level with no hole, less the mean in the perfect cell. The O were drawn at random. In, Ga and Zn count as bonded to O within 2.65, 2.35 and 2.5 Å, and to H within 2.45, 2.2 and 2.25, and H to O within 1.3.", "film's_making": "The film is modelled by 7 cubic, periodic and stoichiometric cells of 168 atoms, with no surface and no hydrogen of their own. A learned potential cooled each from a melt, at 10 K/ps from 1,900 to 700 K, at no pressure. 1 more of this film's cells was dropped for beginning to crystallise. r²SCAN relaxed the cells to zero pressure, though a cube keeps a shear stress of about 1 GPa, and aged them: it put a vacancy (neutral, and +2) or a proton at each O, or a hydride beside each metal atom, relaxed, undid that and relaxed again, and kept any form that was over 0.04 eV lower with no O–O or metal–metal bond. A wider search can still find lower ones. A sputtered or ALD film isn't made so, and its structure may differ.", "known_errors": "At three sites in r²SCAN with a whole hole, a 3×3×3 mesh in place of the four k-points changed the cross-section by 1% on average, and moved the edge and peaks by at most 0.1 eV, though a faint peak can come or go. No larger cell was tried, and no second code has repeated a spectrum.", "lab_check": "Six measured peaks of crystalline β-Ga₂O₃, In₂O₃ and Mg(OH)₂ were compared with our nearest ones. On the scale that we had fixed beforehand, from the highest peaks of ZnO and MgO, r²SCAN's with a whole hole were 1.0 eV off on average, or 30% of the peaks' spacing, which misses our bar of 15%. That matched different peaks of MgO, so after seeing the spectra we set the scale here on ZnO alone. On it the miss is 0.5 eV (15%) with a whole hole in either functional, which is no fresh test. Half a hole does as well on the oxides, but gives no separate first peak in the hydroxide. The heights weren't checked, and we found no measured spectrum of a film like these or of a defect.", "series": "O K edges: perfect cells of amorphous In–Ga–Zn oxide (In:Ga:Zn = 3:1:2)", "cell": {"name": "cell 3", "atoms": "In36 Ga12 Zn24 O96", "side_Å": 13.04, "film's_density_g/cm³": 6.19}, "atoms": [{"O": "atom 158", "neighbours_(and_how_many_O_each_metal_has)": "Zn at 1.92 Å (4 O), Zn at 1.97 Å (4 O), Zn at 2.06 Å (5 O), In at 2.14 Å (5 O)", "initial-state_shift_in_r²SCAN_eV": -0.37, "cross-section_in_Mb_at_every_0.5_eV_from_528_eV": {"r²SCAN, whole hole": "0.00 0.00 0.00 0.00 0.00 0.02 0.05 0.12 0.21 0.35 0.57 0.82 0.96 0.99 0.95 0.84 0.78 0.77 0.77 0.80 0.78 0.66 0.61 0.61 0.55 0.49 0.49 0.55 0.56 0.51 0.51 0.52 0.47 0.41 0.34 0.31 0.30 0.30 0.31 0.31 0.31"}, "peaks_in_eV_(and_Mb)": {"r²SCAN, whole hole": "534.5 (0.99), 537.6 (0.81), 541.7 (0.57)", "r²SCAN, half a hole": "534.8 (1.05), 537.5 (0.99), 543.5 (0.68)", "LAK, whole hole": "534.3 (0.98), 541.7 (0.55)"}, "edge_eV": {"r²SCAN, whole hole": 532.17, "r²SCAN, half a hole": 532.1, "LAK, whole hole": 532.04}, "mean_energy_eV": {"r²SCAN, whole hole": 538.69, "r²SCAN, half a hole": 538.97, "LAK, whole hole": 538.62}}, {"O": "atom 82", "neighbours_(and_how_many_O_each_metal_has)": "In at 2.03 Å (5 O), In at 2.05 Å (6 O), In at 2.08 Å (6 O)", "initial-state_shift_in_r²SCAN_eV": -0.24, "cross-section_in_Mb_at_every_0.5_eV_from_528_eV": {"r²SCAN, whole hole": "0.00 0.00 0.00 0.00 0.01 0.02 0.07 0.18 0.34 0.56 0.84 1.09 1.05 0.82 0.71 0.64 0.56 0.55 0.55 0.60 0.66 0.68 0.69 0.69 0.61 0.55 0.56 0.52 0.42 0.33 0.31 0.30 0.32 0.36 0.37 0.33 0.32 0.34 0.34 0.35 0.35"}, "peaks_in_eV_(and_Mb)": {"r²SCAN, whole hole": "533.7 (1.11), 539.2 (0.70), 544.8 (0.37)", "r²SCAN, half a hole": "533.8 (1.16), 539.1 (0.86), 544.4 (0.43)", "LAK, whole hole": "533.7 (1.12), 539.0 (0.65), 544.8 (0.38)"}, "edge_eV": {"r²SCAN, whole hole": 531.74, "r²SCAN, half a hole": 531.69, "LAK, whole hole": 531.72}, "mean_energy_eV": {"r²SCAN, whole hole": 538.44, "r²SCAN, half a hole": 538.63, "LAK, whole hole": 538.4}}, {"O": "atom 102", "neighbours_(and_how_many_O_each_metal_has)": "Ga at 1.85 Å (4 O), Zn at 1.94 Å (4 O), In at 2.06 Å (5 O)", "initial-state_shift_in_r²SCAN_eV": 0.23, "cross-section_in_Mb_at_every_0.5_eV_from_528_eV": {"r²SCAN, whole hole": "0.00 0.00 0.00 0.00 0.00 0.01 0.04 0.09 0.20 0.37 0.59 0.82 0.97 0.99 0.88 0.81 0.87 1.03 1.03 0.86 0.70 0.66 0.63 0.55 0.46 0.38 0.34 0.35 0.38 0.39 0.38 0.37 0.37 0.35 0.34 0.33 0.32 0.34 0.38 0.44 0.43"}, "peaks_in_eV_(and_Mb)": {"r²SCAN, whole hole": "534.3 (1.00), 536.7 (1.06), 542.4 (0.39)", "r²SCAN, half a hole": "534.4 (0.89), 536.8 (1.27), 541.8 (0.50), 547.3 (0.49)", "LAK, whole hole": "534.1 (0.96), 536.6 (1.03), 542.3 (0.40)"}, "edge_eV": {"r²SCAN, whole hole": 532.18, "r²SCAN, half a hole": 532.15, "LAK, whole hole": 532.08}, "mean_energy_eV": {"r²SCAN, whole hole": 538.57, "r²SCAN, half a hole": 538.89, "LAK, whole hole": 538.49}}, {"O": "atom 154", "neighbours_(and_how_many_O_each_metal_has)": "Zn at 1.91 Å (4 O), In at 2.03 Å (4 O), In at 2.12 Å (5 O)", "initial-state_shift_in_r²SCAN_eV": 0.04, "cross-section_in_Mb_at_every_0.5_eV_from_528_eV": {"r²SCAN, whole hole": "0.00 0.00 0.00 0.00 0.01 0.04 0.11 0.25 0.47 0.70 0.86 0.95 0.89 0.76 0.74 0.79 0.80 0.74 0.67 0.61 0.55 0.53 0.52 0.47 0.44 0.41 0.40 0.42 0.42 0.41 0.41 0.42 0.40 0.37 0.34 0.34 0.35 0.37 0.39 0.39 0.41"}, "peaks_in_eV_(and_Mb)": {"r²SCAN, whole hole": "533.6 (0.95), 535.8 (0.81)", "r²SCAN, half a hole": "533.7 (0.95), 536.1 (0.96), 542.9 (0.53)", "LAK, whole hole": "533.3 (0.93), 535.7 (0.77)"}, "edge_eV": {"r²SCAN, whole hole": 531.51, "r²SCAN, half a hole": 531.37, "LAK, whole hole": 531.42}, "mean_energy_eV": {"r²SCAN, whole hole": 538.39, "r²SCAN, half a hole": 538.49, "LAK, whole hole": 538.32}}, {"O": "atom 146", "neighbours_(and_how_many_O_each_metal_has)": "Ga at 2.02 Å (6 O), In at 2.17 Å (6 O), In at 2.19 Å (6 O), In at 2.22 Å (6 O)", "initial-state_shift_in_r²SCAN_eV": -0.34, "cross-section_in_Mb_at_every_0.5_eV_from_528_eV": {"r²SCAN, whole hole": "0.00 0.00 0.00 0.00 0.01 0.02 0.06 0.13 0.27 0.46 0.66 0.75 0.78 0.79 0.69 0.63 0.67 0.76 0.83 0.90 1.08 1.18 1.00 0.81 0.75 0.73 0.67 0.54 0.41 0.35 0.28 0.21 0.18 0.17 0.17 0.19 0.21 0.22 0.22 0.22 0.23"}, "peaks_in_eV_(and_Mb)": {"r²SCAN, whole hole": "534.3 (0.80), 538.4 (1.19)", "r²SCAN, half a hole": "533.5 (0.76), 538.4 (1.35)", "LAK, whole hole": "534.3 (0.77), 538.4 (1.13)"}, "edge_eV": {"r²SCAN, whole hole": 531.95, "r²SCAN, half a hole": 531.75, "LAK, whole hole": 531.97}, "mean_energy_eV": {"r²SCAN, whole hole": 538.21, "r²SCAN, half a hole": 538.5, "LAK, whole hole": 538.24}}, {"O": "atom 147", "neighbours_(and_how_many_O_each_metal_has)": "Zn at 1.90 Å (4 O), In at 2.15 Å (5 O), In at 2.17 Å (6 O), In at 2.35 Å (6 O)", "initial-state_shift_in_r²SCAN_eV": 0.65, "cross-section_in_Mb_at_every_0.5_eV_from_528_eV": {"r²SCAN, whole hole": "0.00 0.00 0.00 0.00 0.00 0.00 0.02 0.08 0.22 0.51 0.95 1.35 1.31 1.02 0.86 0.76 0.61 0.56 0.65 0.76 0.77 0.71 0.62 0.52 0.43 0.38 0.36 0.36 0.35 0.34 0.31 0.28 0.26 0.26 0.28 0.32 0.35 0.38 0.41 0.40 0.39"}, "peaks_in_eV_(and_Mb)": {"r²SCAN, whole hole": "533.7 (1.40), 537.7 (0.77)", "r²SCAN, half a hole": "533.8 (1.32), 538.2 (0.97)", "LAK, whole hole": "533.6 (1.35), 537.6 (0.74)"}, "edge_eV": {"r²SCAN, whole hole": 532.06, "r²SCAN, half a hole": 531.94, "LAK, whole hole": 532.01}, "mean_energy_eV": {"r²SCAN, whole hole": 538.18, "r²SCAN, half a hole": 538.3, "LAK, whole hole": 538.14}}, {"O": "atom 85", "neighbours_(and_how_many_O_each_metal_has)": "In at 2.04 Å (5 O), In at 2.07 Å (5 O), In at 2.08 Å (5 O)", "initial-state_shift_in_r²SCAN_eV": -0.43, "cross-section_in_Mb_at_every_0.5_eV_from_528_eV": {"r²SCAN, whole hole": "0.00 0.00 0.00 0.00 0.02 0.06 0.13 0.25 0.45 0.74 0.94 0.94 0.81 0.68 0.65 0.69 0.66 0.65 0.65 0.64 0.64 0.61 0.57 0.55 0.54 0.47 0.40 0.39 0.41 0.39 0.35 0.35 0.36 0.36 0.36 0.37 0.40 0.44 0.44 0.42 0.39"}, "peaks_in_eV_(and_Mb)": {"r²SCAN, whole hole": "533.2 (0.96), 535.5 (0.69), 546.8 (0.45)", "r²SCAN, half a hole": "533.5 (1.02), 536.5 (0.84), 546.5 (0.48)", "LAK, whole hole": "533.3 (0.96), 546.7 (0.44)"}, "edge_eV": {"r²SCAN, whole hole": 531.5, "r²SCAN, half a hole": 531.41, "LAK, whole hole": 531.49}, "mean_energy_eV": {"r²SCAN, whole hole": 538.51, "r²SCAN, half a hole": 538.62, "LAK, whole hole": 538.46}}, {"O": "atom 108", "neighbours_(and_how_many_O_each_metal_has)": "Zn at 1.93 Å (5 O), In at 2.10 Å (6 O), In at 2.16 Å (5 O), In at 2.21 Å (5 O)", "initial-state_shift_in_r²SCAN_eV": -0.3, "cross-section_in_Mb_at_every_0.5_eV_from_528_eV": {"r²SCAN, whole hole": "0.00 0.00 0.00 0.00 0.00 0.02 0.06 0.14 0.29 0.57 0.89 0.96 0.83 0.76 0.81 0.77 0.70 0.67 0.67 0.65 0.61 0.59 0.61 0.62 0.57 0.50 0.49 0.49 0.48 0.47 0.47 0.46 0.47 0.49 0.45 0.37 0.34 0.34 0.34 0.37 0.39"}, "peaks_in_eV_(and_Mb)": {"r²SCAN, whole hole": "533.3 (0.98), 535.1 (0.81), 539.4 (0.62), 544.4 (0.49)", "r²SCAN, half a hole": "533.3 (0.90), 535.1 (0.92), 544.2 (0.61), 547.5 (0.45)", "LAK, whole hole": "533.2 (0.89), 534.9 (0.82), 539.5 (0.59), 544.4 (0.47)"}, "edge_eV": {"r²SCAN, whole hole": 531.88, "r²SCAN, half a hole": 531.77, "LAK, whole hole": 531.77}, "mean_energy_eV": {"r²SCAN, whole hole": 538.74, "r²SCAN, half a hole": 538.94, "LAK, whole hole": 538.7}}], "mean_spectrum_of_those_atoms": {"cross-section_in_Mb_at_every_0.5_eV_from_528_eV": {"r²SCAN, whole hole": "0.00 0.00 0.00 0.00 0.01 0.02 0.07 0.15 0.31 0.53 0.79 0.96 0.95 0.85 0.79 0.74 0.71 0.72 0.73 0.73 0.72 0.70 0.65 0.60 0.54 0.49 0.46 0.45 0.43 0.40 0.38 0.36 0.35 0.35 0.33 0.32 0.32 0.34 0.36 0.36 0.36", "r²SCAN, half a hole": "0.00 0.00 0.00 0.01 0.02 0.05 0.11 0.19 0.32 0.51 0.73 0.91 0.94 0.91 0.88 0.83 0.81 0.84 0.86 0.88 0.89 0.87 0.83 0.77 0.70 0.64 0.62 0.58 0.54 0.49 0.46 0.45 0.44 0.41 0.38 0.37 0.38 0.39 0.40 0.41 0.39", "LAK, whole hole": "0.00 0.00 0.00 0.00 0.01 0.03 0.08 0.17 0.33 0.56 0.80 0.94 0.92 0.84 0.78 0.72 0.69 0.69 0.70 0.68 0.67 0.66 0.61 0.57 0.52 0.47 0.45 0.45 0.42 0.39 0.37 0.36 0.35 0.34 0.32 0.31 0.32 0.34 0.35 0.35 0.35"}, "peaks_in_eV_(and_Mb)": {"r²SCAN, whole hole": "533.7 (0.98)", "r²SCAN, half a hole": "533.8 (0.95), 538.0 (0.89)", "LAK, whole hole": "533.7 (0.95)"}, "edge_eV": {"r²SCAN, whole hole": 531.84, "r²SCAN, half a hole": 531.74, "LAK, whole hole": 531.78}, "mean_energy_eV": {"r²SCAN, whole hole": 538.47, "r²SCAN, half a hole": 538.67, "LAK, whole hole": 538.42}}, "run_times": ["r²SCAN ground state, with core levels and field gradients, in VASP (168 atoms): 530 s on 16 vCPUs (Intel Xeon).", "r²SCAN single point with a core hole, and its absorption at that density, in VASP, 8 runs (168 atoms): 1,408 to 3,389 s each on 16 vCPUs (AMD EPYC, Intel Xeon).", "r²SCAN single point with half a core hole, and its absorption at that density, in VASP, 8 runs (168 atoms): 1,881 to 3,466 s each on 16 vCPUs (AMD EPYC, Intel Xeon).", "LAK single point with a core hole, and its absorption at that density, in VASP, 8 runs (168 atoms): 1,529 to 3,290 s each on 16 vCPUs (AMD EPYC, Intel Xeon).", "LAK ground state, with core levels and field gradients, in VASP (168 atoms): 843 s on 16 vCPUs (Intel Xeon)."]}